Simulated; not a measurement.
{"formula": "K2NaSnAs2", "space_group": "Ibam", "property": "Bader charges", "method": {"name": "r²SCAN+rVV10, with Bader's analysis of the density", "program": "our DFT code", "known_error": "In our tests on over 100 crystals, our DFT code's and VASP's mean charges of an element differed by 0.01 e in the median, and by about 0.3 e at most, in perchlorates, where our DFT code's match a calculation with all the electrons."}, "notes": ["A Bader charge is not an oxidation state: in a salt it's usually smaller, and in an alloy it also counts how the atoms share the space.", "Our own script averages the atoms' charges, and gives any maximum of the density on a bond between two like atoms of a non-metal or metalloid to those atoms.", "Electrons between the atoms, as in an electride, count as an atom's unless the density has a maximum there.", "The values leave out spin–orbit coupling."], "structure": {"cell": {"a": 6.771, "b": 15.311, "c": 6.883}, "sites": [["K", "8j", 0.2389, 0.1759, 0], ["Na", "4a", 0, 0, 0.25], ["Sn", "4b", 0.5, 0, 0.25], ["As", "8j", 0.2282, 0.3962, 0]], "relaxed_in": "r²SCAN+rVV10", "starting_structure": "a calculated one from the Alexandria database"}, "values": {"mean_charges_e": {"K": 0.75, "Na": 0.79, "Sn": 0.45, "As": -1.37}, "mean_basin_volumes_Å3": {"K": 24.5, "Na": 10.1, "Sn": 26.2, "As": 46.5}}, "ground_state": {"method": "r²SCAN+rVV10", "program": "our DFT code", "energy_above_hull_meV_per_atom": 83, "magnetic_order": "none"}, "run_times": {"this_property": ["Our DFT code, r²SCAN+rVV10 single point with Bader charges (12 atoms, 256 k-points): 29 s on 16 vCPUs (Intel Xeon)."]}}